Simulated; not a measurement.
{"formula": "NpB4", "space_group": "P4/mbm", "property": "relaxed structure and formation energy", "method": {"name": "r²SCAN", "program": "dft", "known_error": "On compounds of Pa to Cm in our tests, with or without rVV10, it missed over 50 measured formation enthalpies by 0.07 to 0.08 eV per atom and 147 volumes by 2.2% on average."}, "notes": ["A learned potential took the relaxation's first steps, and DFT finished it. No distortion of lower symmetry was looked for, except any that an order of spins or orbitals brings, so the crystal may be unstable against one.", "The values with spin–orbit coupling rest on a further run, with no atom moved and the spins started along c. All the others leave it out. With Pa to Cm we haven't tested the coupling's effect on the formation energy, which can differ much between functionals.", "The hull is built from a list of measured and predicted phases of these elements, in the same method. Most of those were relaxed by a learned potential and then loosely by DFT, which in a few left the potential's cell as it was.", "In our tests the cohesive energies of Th to Cm missed by up to 1 eV per atom.", "The states at the Fermi level are averaged over about 0.1 eV.", "A label such as B1 counts that element's sites, in the structure's order.", "Our list of phases has no other structure of this formula, so none was compared.", "A partly filled 5f shell has several states in r²SCAN, and a calculation can end in one that is up to 0.1 eV per atom above the lowest, with another gap and another ranking of the magnetic orders. In our tests, r²SCAN's volumes for metals with moments on uranium, plutonium or americium ran from 6% too small to 15% too large.", "The moments on neptunium are the spins alone, without the orbital moment, which opposes the spin and is usually as large or larger. The real moments on neptunium, and their order, may be quite different, and in many such metals they vanish.", "Neptunium has no stable isotope, so this crystal is radioactive.", "r²SCAN can give a metal moments that are too large, or that the real one lacks, and can choose the wrong order."], "caution": "Some of these results are doubtful; see the notes after them.", "structure": {"cell": {"a": 7.129, "c": 4.056}, "sites": [["Np", "4g", 0.1831, 0.6831, 0], ["B", "4e", 0, 0, 0.2021], ["B", "4h", 0.4127, 0.9127, 0.5], ["B", "8j", 0.0397, 0.1759, 0.5]], "relaxed_in": "r²SCAN", "before_relaxation": {"source": "a calculated one from the Materials Project", "space_group": "P4/mbm", "cell": {"a": 7.109, "c": 4.024}, "sites": [["Np", "4g", 0.1865, 0.6865, 0], ["B", "4e", 0, 0, 0.2014], ["B", "4h", 0.4124, 0.9124, 0.5], ["B", "8j", 0.0383, 0.1772, 0.5]]}}, "values": {"formation_energy_eV_per_atom": -0.598, "energy_above_hull_meV_per_atom": 0, "cohesive_energy_eV_per_atom": 6.42, "band_gap_eV": 0.0, "states_at_fermi_level_per_eV_per_atom": 0.21, "unenhanced_sommerfeld_coefficient_mJ_per_K2_per_mol_of_atoms": 0.49, "density_g_per_cm3": 9.03, "volume_Å3_per_atom": 10.31, "magnetic_order": "antiferromagnetic", "kind_of_order_is_decided_in_this_method": true, "net_moment_μB_per_formula_unit": 0.0, "formation_energy_with_spin_orbit_eV_per_atom": -0.58, "band_gap_with_spin_orbit_eV": 0.0, "states_at_fermi_level_with_spin_orbit_per_eV_per_atom": 0.23, "dimensions_of_bonding": 3, "is_polar": false, "nearest_neighbours_Å": {"B–B": 1.64, "Np–B": 2.74}, "neighbours": {"Np": "18 B at 2.74 to 3.08 Å and 5 Np at 3.69 Å", "B1": "5 B (1 at 1.64 and 4 at 1.76 Å) and 4 Np at 2.74 Å", "B2": "3 B (2 at 1.72 and 1 at 1.76 Å) and 6 Np (4 at 2.88 and 2 at 3.08 Å)", "B3": "5 B (1 at 1.72, 2 at 1.76 and 2 at 1.82 Å) and 4 Np (2 at 2.76 and 2 at 2.83 Å)"}, "lowest_mixture_of_other_formulas": [{"formula": "NpB6", "space_group": "Pm-3m", "share_of_atoms": 0.7, "formation_energy_eV_per_atom": -0.469, "structure_is_from": "the Materials Project"}, {"formula": "NpB2", "space_group": "P6/mmm", "share_of_atoms": 0.3, "formation_energy_eV_per_atom": -0.55, "structure_is_from": "the Materials Project"}], "energy_above_that_mixture_meV_per_atom": -105}, "notes_on_the_results": {"notes": ["The formation energy is relative to α-Np and α-rhombohedral B.", "The relaxed crystal is itself among the listed phases, one from the Materials Project, and the Materials Project or the COD lists a sample in its space group.", "It has no gap, as the valence and conduction bands overlap, by at least 0.63 eV. DFT can miss strong correlation in the 5f bands of neptunium, so the real states at the Fermi level may be quite different.", "With spin–orbit coupling it has no gap, as the valence and conduction bands overlap by at least 0.39 eV. Without it there is none, as they overlap by at least 0.63 eV. The two overlaps come from different k-points, so a change in them needn't all be the coupling's."]}, "run_times": {"relaxation_and_ground_state": ["r²SCAN single point (20 atoms, 48 k-points, spin-polarised): 31 s on 4 vCPUs (AMD EPYC).", "r²SCAN single point, 15 runs (spin-polarised): from 19 s (20 atoms, 216 k-points, light settings) to 2.0 min (40 atoms, 108 k-points, light settings) on 16 vCPUs, summing to 13 min.", "r²SCAN relaxation, 3 runs (spin-polarised): from 88 s (20 atoms, 192 k-points, 7 steps) to 3.2 min (40 atoms, 96 k-points, 8 steps) on 16 vCPUs (AMD EPYC), summing to 6.8 min.", "r²SCAN single point with band energies, 4 runs (40 atoms, 216 k-points, spin-polarised): from 69 s (bands at 16 k-points) to 2.2 min (bands at 193 k-points) on 16 vCPUs (AMD EPYC), summing to 6.1 min.", "r²SCAN single point with density of states (40 atoms, 54 k-points, 432-point k-mesh for the density of states, spin-polarised): 36 s on 16 vCPUs (AMD EPYC).", "r²SCAN+SOC single point with density of states (40 atoms, 54 k-points, 432-point k-mesh for the density of states): 12 min on 16 vCPUs (AMD EPYC).", "r²SCAN+SOC single point with band energies (40 atoms, 54 k-points, bands at 12 k-points): 7.6 min on 16 vCPUs (AMD EPYC).", "Together these used 12 vCPU-hours."]}}